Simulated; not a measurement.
{"formula": "Y4CuO7", "space_group": "C2/m", "property": "shifts of the vibrations at Γ with pressure", "method": {"name": "harmonic modes at Γ, from force constants by displacements in r²SCAN, in cells with 2% less and more volume, with the shape and atoms relaxed, in the same magnetic order", "program": "The DFT code, with our own scripts for the modes and their slopes", "known_error": "We haven't tested a magnet's slopes against measurement, but in 14 insulators without moments, half of 62 measured slopes, all under 10 cm⁻¹ per GPa, were met within 0.4."}, "notes": ["A Grüneisen parameter is −d ln ν/d ln V, and a slope is that times the frequency over the bulk modulus, both at zero pressure and 0 K.", "In our tests, two codes' Grüneisen parameters differed by up to 0.15 for lines above 170 cm⁻¹, and mostly by up to 0.4 for those from 90 to 150, and none under 90 was compared. For a line near 90 cm⁻¹ that pressure softens fast, they were −5.9 and −4.4.", "Polar modes are taken at their transverse frequencies.", "The magnetic order lowers the symmetry, and so splits some lines. Their means are given.", "The cell's angles change too, so the axes' changes needn't add up to the volume's.", "Wavevectors q are in the reciprocal axes of the conventional cell.", "The remaining notes are on the crystal's structure and ground state.", "r²SCAN can choose the wrong magnetic order, or give one to a crystal that really has none."], "caution": "Some of these results are doubtful; see the notes after them.", "values": {"highest_mode_slope_cm-1_per_GPa": 7.1, "highest_mode_gruneisen_parameter": 1.55, "least_gruneisen_parameter_of_modes_from_50_cm-1": 0.53, "modes": [{"frequency_cm-1": 106, "symmetry": "Bu", "allowed_in": "infrared", "gruneisen_parameter": 3.9, "slope_cm-1_per_GPa": 3.1, "kinetic_energy_and_motion": "O 39%, Cu 31%, Y 30%"}, {"frequency_cm-1": 106, "symmetry": "Au", "allowed_in": "infrared", "gruneisen_parameter": 4.2, "slope_cm-1_per_GPa": 3.4, "kinetic_energy_and_motion": "Y 46%, O 27%, Cu 26%"}, {"frequency_cm-1": 114, "symmetry": "Ag", "allowed_in": "Raman", "gruneisen_parameter": 0.9, "slope_cm-1_per_GPa": 0.8, "kinetic_energy_and_motion": "Y 94%"}, {"frequency_cm-1": 119, "symmetry": "Bg", "allowed_in": "Raman", "gruneisen_parameter": 2.4, "slope_cm-1_per_GPa": 2.2, "kinetic_energy_and_motion": "Y 87%"}, {"frequency_cm-1": 142, "symmetry": "Bu", "allowed_in": "infrared", "gruneisen_parameter": 1.1, "slope_cm-1_per_GPa": 1.2, "kinetic_energy_and_motion": "Cu 45%, Y 45%"}, {"frequency_cm-1": 158, "symmetry": "Bg", "allowed_in": "Raman", "gruneisen_parameter": 1.1, "slope_cm-1_per_GPa": 1.3, "kinetic_energy_and_motion": "Y 96%"}, {"frequency_cm-1": 169, "symmetry": "Au", "allowed_in": "infrared", "gruneisen_parameter": 1.2, "slope_cm-1_per_GPa": 1.5, "kinetic_energy_and_motion": "Y 72%, Cu 16%"}, {"frequency_cm-1": 182, "symmetry": "Ag", "allowed_in": "Raman", "gruneisen_parameter": 0.53, "slope_cm-1_per_GPa": 0.7, "kinetic_energy_and_motion": "Y 93%"}, {"frequency_cm-1": 210, "symmetry": "Ag", "allowed_in": "Raman", "gruneisen_parameter": 1.69, "slope_cm-1_per_GPa": 2.7, "kinetic_energy_and_motion": "Y 57%, O 43%"}, {"frequency_cm-1": 221, "symmetry": "Bu", "allowed_in": "infrared", "gruneisen_parameter": 1.52, "slope_cm-1_per_GPa": 2.5, "kinetic_energy_and_motion": "Y 61%, Cu 30%"}, {"frequency_cm-1": 223, "symmetry": "Bu", "allowed_in": "infrared", "gruneisen_parameter": 1.12, "slope_cm-1_per_GPa": 1.9, "kinetic_energy_and_motion": "Y 39%, O 34%, Cu 27%"}, {"frequency_cm-1": 243, "symmetry": "Bu", "allowed_in": "infrared", "gruneisen_parameter": 2.15, "slope_cm-1_per_GPa": 3.9, "kinetic_energy_and_motion": "O 67%, Y 29%"}, {"frequency_cm-1": 245, "symmetry": "Ag", "allowed_in": "Raman", "gruneisen_parameter": 1.42, "slope_cm-1_per_GPa": 2.6, "kinetic_energy_and_motion": "Y 71%, O 29%"}, {"frequency_cm-1": 267, "symmetry": "Ag", "allowed_in": "Raman", "gruneisen_parameter": 1.54, "slope_cm-1_per_GPa": 3.1, "kinetic_energy_and_motion": "Y 54%, O 46%"}, {"frequency_cm-1": 274, "symmetry": "Bg", "allowed_in": "Raman", "gruneisen_parameter": 1.45, "slope_cm-1_per_GPa": 3.0, "kinetic_energy_and_motion": "O 93%"}, {"frequency_cm-1": 289, "symmetry": "Au", "allowed_in": "infrared", "gruneisen_parameter": 1.31, "slope_cm-1_per_GPa": 2.9, "kinetic_energy_and_motion": "O 68%, Cu 31%"}, {"frequency_cm-1": 296, "symmetry": "Bu", "allowed_in": "infrared", "gruneisen_parameter": 0.96, "slope_cm-1_per_GPa": 2.1, "kinetic_energy_and_motion": "O 49%, Y 37%"}, {"frequency_cm-1": 321, "symmetry": "Bu", "allowed_in": "infrared", "gruneisen_parameter": 0.9, "slope_cm-1_per_GPa": 2.2, "kinetic_energy_and_motion": "O 85%"}, {"frequency_cm-1": 366, "symmetry": "Ag", "allowed_in": "Raman", "gruneisen_parameter": 0.61, "slope_cm-1_per_GPa": 1.7, "kinetic_energy_and_motion": "O 83%, Y 17%"}, {"frequency_cm-1": 383, "symmetry": "Ag", "allowed_in": "Raman", "gruneisen_parameter": 1.48, "slope_cm-1_per_GPa": 4.3, "kinetic_energy_and_motion": "O 93%"}, {"frequency_cm-1": 397, "symmetry": "Au", "allowed_in": "infrared", "gruneisen_parameter": 1.12, "slope_cm-1_per_GPa": 3.4, "kinetic_energy_and_motion": "O 87%"}, {"frequency_cm-1": 405, "symmetry": "Bu", "allowed_in": "infrared", "gruneisen_parameter": 1.12, "slope_cm-1_per_GPa": 3.4, "kinetic_energy_and_motion": "O 95%"}, {"frequency_cm-1": 418, "symmetry": "Bg", "allowed_in": "Raman", "gruneisen_parameter": 1.67, "slope_cm-1_per_GPa": 5.3, "kinetic_energy_and_motion": "O 92%"}, {"frequency_cm-1": 423, "symmetry": "Bu", "allowed_in": "infrared", "gruneisen_parameter": 1.23, "slope_cm-1_per_GPa": 3.9, "kinetic_energy_and_motion": "O 89%"}, {"frequency_cm-1": 479, "symmetry": "Bu", "allowed_in": "infrared", "gruneisen_parameter": 1.21, "slope_cm-1_per_GPa": 4.4, "kinetic_energy_and_motion": "O 93%"}, {"frequency_cm-1": 486, "symmetry": "Au", "allowed_in": "infrared", "gruneisen_parameter": 1.18, "slope_cm-1_per_GPa": 4.3, "kinetic_energy_and_motion": "O 97%"}, {"frequency_cm-1": 508, "symmetry": "Ag", "allowed_in": "Raman", "gruneisen_parameter": 0.85, "slope_cm-1_per_GPa": 3.2, "kinetic_energy_and_motion": "O 99%"}, {"frequency_cm-1": 510, "symmetry": "Bg", "allowed_in": "Raman", "gruneisen_parameter": 0.85, "slope_cm-1_per_GPa": 3.3, "kinetic_energy_and_motion": "O 98%"}, {"frequency_cm-1": 522, "symmetry": "Bu", "allowed_in": "infrared", "gruneisen_parameter": 0.96, "slope_cm-1_per_GPa": 3.8, "kinetic_energy_and_motion": "O 97%"}, {"frequency_cm-1": 543, "symmetry": "Ag", "allowed_in": "Raman", "gruneisen_parameter": 1.12, "slope_cm-1_per_GPa": 4.6, "kinetic_energy_and_motion": "O 99%; stretches Cu–O"}, {"frequency_cm-1": 565, "symmetry": "Bu", "allowed_in": "infrared", "gruneisen_parameter": 1.16, "slope_cm-1_per_GPa": 5.0, "kinetic_energy_and_motion": "O 90%; stretches Cu–O"}, {"frequency_cm-1": 580, "symmetry": "Ag", "allowed_in": "Raman", "gruneisen_parameter": 1.02, "slope_cm-1_per_GPa": 4.4, "kinetic_energy_and_motion": "O 95%"}, {"frequency_cm-1": 606, "symmetry": "Au", "allowed_in": "infrared", "gruneisen_parameter": 1.55, "slope_cm-1_per_GPa": 7.1, "kinetic_energy_and_motion": "O 87%; stretches Cu–O"}], "bulk_modulus_GPa": 133, "percent_change_of_axes_for_1_percent_of_volume": {"a": 0.1, "b": 0.25, "c": 0.51}}, "structure": {"cell": {"a": 12.511, "b": 3.842, "c": 8.905, "beta": 133.77}, "sites": [["Y", "4i", 0.2531, 0, 0.8446], ["Y", "4i", 0.4134, 0, 0.6044], ["Cu", "2a", 0, 0, 0], ["O", "2b", 0, 0.5, 0], ["O", "4i", 0.0899, 0, 0.8917], ["O", "4i", 0.2056, 0, 0.5575], ["O", "4i", 0.3664, 0, 0.3026]], "relaxed_in": "r²SCAN", "starting_structure": "a calculated one from the Alexandria database"}, "ground_state": {"method": "r²SCAN", "program": "dft", "energy_above_hull_meV_per_atom": 59, "magnetic_order": "antiferromagnetic"}, "notes_on_the_results": {"notes": ["Its harmonic spectrum, by frozen waves, has a mode of 132i cm⁻¹ at q = (1/2, 1/2, 1/2), so the crystal may distort at 0 K, and all of this is for the undistorted structure.", "The remaining notes are on the crystal's structure and ground state.", "Without a U, the gap in r²SCAN of a compound with moments on an open d shell can be several times too narrow."]}, "run_times": {"this_property": ["r²SCAN relaxation in a fixed cell, 9 runs (24 atoms, 144 k-points, spin-polarised): from 52 s (2 steps) to 1.7 min (4 steps) on 16 vCPUs (AMD EPYC), summing to 13 min.", "r²SCAN finite-difference Γ-point phonons with their ground state, 3 runs (24 atoms, 84 k-points, spin-polarised): 16 to 27 min each on 16 vCPUs, summing to 61 min.", "Together these used 20 vCPU-hours."]}}